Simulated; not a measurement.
{"formula": "BaAg2TiF8", "space_group": "P2/m", "property": "electric field gradients and quadrupole couplings", "method": {"name": "r²SCAN", "program": "dft", "known_error": "In our tests on 74 crystals, 83 quadrupole couplings of various elements lay typically 10% from the measured ones, and within 25% four times in five, though small ones can be far off."}, "notes": ["The gradients are for atoms at rest. Vzz is the tensor's principal value of largest size. A coupling is the size of eQVzz/h, for the isotope's tabulated quadrupole moment Q (Stone, IAEA, INDC(NDS)-0833, 2021). A site's number counts its element's sites in the structure's order.", "The remaining notes are on the crystal's structure and ground state.", "r²SCAN puts Cu's and Ag's filled d levels too high, so such a compound's gap is typically 1 to 2 eV too narrow, and can close."], "values": {"sites": {"Ag": {"Vzz_1e21_V_per_m2": 11.5, "asymmetry": 0.16}, "Ba": {"Vzz_1e21_V_per_m2": -16.4, "asymmetry": 0.64, "isotope": "137Ba", "quadrupole_coupling_size_MHz": 93.5, "highest_NQR_line_MHz": 49.8}, "Ti": {"Vzz_1e21_V_per_m2": 3.14, "asymmetry": 0.5, "Vzz_axis": "at 69° to its shortest bond (to F)", "isotope": "49Ti", "quadrupole_coupling_size_MHz": 18.8, "highest_NQR_line_MHz": 3.92}, "F1": {"Vzz_1e21_V_per_m2": 3.23, "asymmetry": 0.27}, "F2": {"Vzz_1e21_V_per_m2": 4.9, "asymmetry": 0.71}, "F3": {"Vzz_1e21_V_per_m2": 5.13, "asymmetry": 0.43}}}, "structure": {"cell": {"a": 4.525, "b": 7.607, "c": 5.509, "beta": 96.06}, "sites": [["Ag", "2i", 0, 0.2541, 0], ["Ba", "1g", 0.5, 0, 0.5], ["Ti", "1h", 0.5, 0.5, 0.5], ["F", "2m", 0.0209, 0, 0.7538], ["F", "2n", 0.1547, 0.5, 0.2824], ["F", "4o", 0.3648, 0.3182, 0.6931]], "relaxed_in": "r²SCAN", "starting_structure": "a calculated one from the Alexandria database"}, "ground_state": {"method": "r²SCAN", "program": "dft", "energy_above_hull_meV_per_atom": 79, "magnetic_order": "none"}, "run_times": {"this_property": ["r²SCAN single point with electric field gradients (12 atoms, 216 k-points): 23 s on 4 vCPUs (AMD EPYC)."]}}